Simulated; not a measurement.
{"formula": "RbLiSb2Cl8", "space_group": "P-1", "property": "electric field gradients and quadrupole couplings", "method": {"name": "r²SCAN+rVV10", "program": "dft", "known_error": "In our tests on 74 crystals, 83 quadrupole couplings of various elements lay typically 10% from the measured ones, and within 25% four times in five, though small ones can be far off."}, "notes": ["The gradients are for atoms at rest. Vzz is the tensor's principal value of largest size. A coupling is the size of eQVzz/h, for the isotope's tabulated quadrupole moment Q (Stone, IAEA, INDC(NDS)-0833, 2021). A site's number counts its element's sites in the structure's order.", "Spin–orbit coupling is left out, which can move the gradients at and beside Sb. In our tests it moved some heavy elements' by next to nothing, and Bi's in Bi₂Se₃ by over half.", "The remaining notes are on the crystal's structure and ground state.", "The gap of a halide in r²SCAN+rVV10 is typically 25 to 35% too narrow, by our tests."], "caution": "The crystal's structure or ground state is in some doubt; see the notes after the results.", "structure": {"cell": {"a": 6.006, "b": 6.353, "c": 9.18, "alpha": 95.51, "beta": 92.72, "gamma": 85.45}, "sites": [["Rb", "1a", 0, 0, 0], ["Li", "1b", 0, 0, 0.5], ["Sb", "2i", 0.4929, 0.5071, 0.7298], ["Cl", "2i", 0.2152, 0.8436, 0.6971], ["Cl", "2i", 0.2769, 0.8491, 0.2848], ["Cl", "2i", 0.2661, 0.3497, 0.5304], ["Cl", "2i", 0.2481, 0.4148, 0.914]], "relaxed_in": "r²SCAN+rVV10", "starting_structure": "a calculated one from the Alexandria database"}, "values": {"sites": {"Rb": {"Vzz_1e21_V_per_m2": -6.22, "asymmetry": 0.43, "isotope": "87Rb", "quadrupole_coupling_size_MHz": 20.1, "highest_NQR_line_MHz": 10.3}, "Li": {"Vzz_1e21_V_per_m2": -0.134, "asymmetry": 0.79, "isotope": "7Li", "quadrupole_coupling_size_MHz": 0.129, "highest_NQR_line_MHz": 0.071}, "Sb": {"Vzz_1e21_V_per_m2": -16.9, "asymmetry": 0.56, "isotope": "121Sb", "quadrupole_coupling_size_MHz": 222, "highest_NQR_line_MHz": 63.3}, "Cl1": {"Vzz_1e21_V_per_m2": 11.4, "asymmetry": 0.29, "Vzz_axis": "towards a neighbouring Sb", "isotope": "35Cl", "quadrupole_coupling_size_MHz": 22.6, "highest_NQR_line_MHz": 11.5}, "Cl2": {"Vzz_1e21_V_per_m2": 13.3, "asymmetry": 0.36, "Vzz_axis": "towards a neighbouring Sb", "isotope": "35Cl", "quadrupole_coupling_size_MHz": 26.3, "highest_NQR_line_MHz": 13.4}, "Cl3": {"Vzz_1e21_V_per_m2": 19.7, "asymmetry": 0.54, "Vzz_axis": "towards a neighbouring Sb", "isotope": "35Cl", "quadrupole_coupling_size_MHz": 38.9, "highest_NQR_line_MHz": 20.4}, "Cl4": {"Vzz_1e21_V_per_m2": 18.1, "asymmetry": 0.02, "Vzz_axis": "towards a neighbouring Sb", "isotope": "35Cl", "quadrupole_coupling_size_MHz": 35.8, "highest_NQR_line_MHz": 17.9}}}, "ground_state": {"method": "r²SCAN+rVV10", "program": "dft", "energy_above_hull_meV_per_atom": 69, "magnetic_order": "none"}, "notes_on_the_results": {"notes": ["By Löwdin's projections, Cl2's p orbital along the axis of Vzz holds 1.67 electrons, and the two across it 1.94 each on average; Cl3's p orbital along the axis of Vzz holds 1.56 electrons, and the two across it 1.91 each on average; Cl4's p orbital along the axis of Vzz holds 1.59 electrons, and the two across it 1.93 each on average. These counts move charge from anions to cations, so they compare only between sites with like neighbours, and to about 0.03 electron. In our tests such counts followed large changes of a gradient, but not always those of about 10%.", "The remaining notes are on the crystal's structure and ground state.", "The crystal's relaxation moved far from the starting structure."]}, "run_times": {"this_property": ["r²SCAN+rVV10 single point with electric field gradients (12 atoms, 108 k-points): 11 s on 16 vCPUs (Intel Xeon).", "r²SCAN+rVV10 single point (12 atoms, 108 k-points): 10 s on 16 vCPUs (Intel Xeon).", "Together these used 5.6 vCPU-minutes."]}}